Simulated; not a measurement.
{"formula": "Cs2YUSe4", "space_group": "P2/m", "property": "electric field gradients and quadrupole couplings", "method": {"name": "r²SCAN+rVV10", "program": "dft", "known_error": "In our tests on 74 crystals, none a known magnet or with a U, 83 quadrupole couplings lay typically 10% from the measured ones, but small ones can be far off, and in four salts with nearly degenerate d orbitals Fe's Mössbauer splittings were mostly 1.6 to 3 times too large."}, "notes": ["The gradients are for atoms at rest. Vzz is the tensor's principal value of largest size. A coupling is the size of eQVzz/h, for the isotope's tabulated quadrupole moment Q (Stone, IAEA, INDC(NDS)-0833, 2021). A site's number counts its element's sites in the structure's order.", "Spin–orbit coupling is left out, which can move the gradients at and beside U. In our tests it moved some heavy elements' by next to nothing, and Bi's in Bi₂Se₃ by over half.", "The gradients are those of the magnetic state, whose order, uneven filling of the orbitals or slight distortion can give a site a gradient or an asymmetry that the structure's symmetry forbids. Where it makes a site's atoms differ, the largest is given. An NQR line leaves out the hyperfine field of that order, which would split it.", "The remaining notes are on the crystal's structure and ground state.", "A partly filled 5f shell has several states in r²SCAN, and a calculation can end in one that is up to 0.1 eV per atom above the lowest, with another gap and another ranking of the magnetic orders.", "The ground state's moments on uranium are the spins alone, without the orbital moments that spin–orbit coupling brings. The real moments on uranium, and their order, may be quite different, or they may vanish.", "r²SCAN puts the filled 5f levels of uranium too high and the empty ones too low, so the real gap may be much wider than r²SCAN's.", "r²SCAN+rVV10 can choose the wrong magnetic order, or give one to a crystal that really has none."], "caution": "The crystal's structure or ground state is in some doubt; see the notes after the results.", "values": {"sites": {"Cs1": {"Vzz_1e21_V_per_m2": -14.7, "asymmetry": 0.03, "Vzz_axis": "at 43° to its shortest bond (to Se)", "isotope": "133Cs", "quadrupole_coupling_size_MHz": 1.22, "highest_NQR_line_MHz": 0.26}, "Cs2": {"Vzz_1e21_V_per_m2": -13.3, "asymmetry": 0.03, "Vzz_axis": "at 43° to its shortest bond (to Se)", "isotope": "133Cs", "quadrupole_coupling_size_MHz": 1.1, "highest_NQR_line_MHz": 0.236}, "Y": {"Vzz_1e21_V_per_m2": 1.57, "asymmetry": 0.08}, "U": {"Vzz_1e21_V_per_m2": null}, "Se1": {"Vzz_1e21_V_per_m2": -2.49, "asymmetry": 0.7}, "Se2": {"Vzz_1e21_V_per_m2": 2.18, "asymmetry": 0.48}}}, "structure": {"cell": {"a": 7.419, "b": 4.28, "c": 8.679, "beta": 106.51}, "sites": [["Cs", "1a", 0, 0, 0], ["Cs", "1e", 0.5, 0.5, 0], ["Y", "1f", 0, 0.5, 0.5], ["U", "1g", 0.5, 0, 0.5], ["Se", "2m", 0.2236, 0, 0.6877], ["Se", "2n", 0.2633, 0.5, 0.31]], "relaxed_in": "r²SCAN+rVV10", "starting_structure": "a calculated one from the Alexandria database"}, "ground_state": {"method": "r²SCAN+rVV10", "program": "dft", "energy_above_hull_meV_per_atom": 5, "magnetic_order": "ferromagnetic", "kind_of_order_is_decided_in_this_method": false}, "notes_on_the_results": {"notes": ["In 10²¹ V/m², Vzz comes out as +11.4 (asymmetry 0.70) at U. That isn't given as a value, since the f shell may be partly filled, and this calculation can't be relied on for which of its orbitals are filled.", "The remaining notes are on the crystal's structure and ground state.", "The magnetic order is undecided, since the lowest states are too close to rank with confidence.", "The gap depends on the order: in r²SCAN+rVV10 and on the same k-points, another state, with opposed spins and no net moment, has a gap of 0.21 eV."]}, "run_times": {"this_property": ["r²SCAN+rVV10 single point with electric field gradients, with its SCF unconverged (8 atoms, 1,540 k-points, spin-polarised): 17 min on 16 vCPUs (Intel Xeon).", "r²SCAN+rVV10 single point with electric field gradients (8 atoms, 1,540 k-points, spin-polarised): 16 min on 32 vCPUs (Intel Xeon).", "r²SCAN+rVV10 single point with electric field gradients (8 atoms, 672 k-points, spin-polarised): 5.9 min on 16 vCPUs (AMD EPYC).", "Together these used 15 vCPU-hours."]}}